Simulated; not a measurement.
{"formula": "Mg3TiIr2", "space_group": "Fd-3m", "property": "electric field gradients and quadrupole couplings", "method": {"name": "r²SCAN", "program": "dft", "known_error": "These runs use's own PAW data, which differ from the ground state's."}, "notes": ["The gradients are for atoms at rest. Vzz is the tensor's principal value of largest size. A coupling is the size of eQVzz/h, for the isotope's tabulated quadrupole moment Q (Stone, IAEA, INDC(NDS)-0833, 2021).", "Spin–orbit coupling is left out, which can move the gradients at and beside Ir. In our tests it moved some heavy elements' by next to nothing, and Bi's in Bi₂Se₃ by over half."], "caution": "Some of these results are doubtful; see the notes after them.", "structure": {"origin_choice": 2, "cell": {"a": 11.886}, "sites": [["Mg", "48f", 0.4261, 0.125, 0.125], ["Ti", "16c", 0, 0, 0], ["Ir", "32e", 0.2117, 0.2117, 0.2117]], "relaxed_in": "r²SCAN", "starting_structure": "a guess, made by putting other elements into another crystal's structure, and relaxing or resizing it with learned potentials"}, "values": {"sites": {"Mg": {"Vzz_1e21_V_per_m2": -3.06, "asymmetry": 0.63, "isotope": "25Mg", "quadrupole_coupling_size_MHz": 14.7, "highest_NQR_line_MHz": 4.14}, "Ti": {"Vzz_1e21_V_per_m2": -3.32, "asymmetry": 0.0, "isotope": "49Ti", "quadrupole_coupling_size_MHz": 19.8, "highest_NQR_line_MHz": 4.25}, "Ir": {"Vzz_1e21_V_per_m2": -7.77, "asymmetry": 0.0, "Vzz_axis": "along ⟨111⟩", "isotope": "191Ir", "quadrupole_coupling_size_MHz": 153, "highest_NQR_line_MHz": 76.6}}}, "ground_state": {"method": "r²SCAN", "program": "dft", "energy_above_hull_meV_per_atom": 0, "magnetic_order": "none"}, "notes_on_the_results": {"notes": ["Among the atoms of Ir, Vzz lies along 4 different directions.", "By Löwdin's projections in the DFT code, Ir's d orbitals hold 8.37 electrons, and dxy + dx²−y² − (dxz + dyz)/2 − dz² is −0.02, with z along the axis of Vzz. These counts move charge from anions to cations, so they compare only between sites with like neighbours, and to about 0.03 electron. A positive imbalance makes Vzz more positive, but uneven p orbitals, which aren't counted, often outweigh it.", "The gradient at Ir is less sure than the known error says.", "At Mg and Ti, a coarser mesh of k-points may change the gradient by up to a quarter, or by 0.04 × 10²¹ V/m² where it is small."]}, "run_times": {"this_property": ["r²SCAN single point with electric field gradients (24 atoms, 8×8×8 k-mesh): 1.9 min on 4 vCPUs (Intel Xeon).", "r²SCAN single point with electric field gradients on a coarser k-mesh as a check (24 atoms, 6×6×6 k-mesh): 71 s on 4 vCPUs (Intel Xeon).", "r²SCAN single point (24 atoms, 6×6×6 k-mesh): 53 s on 4 vCPUs (Intel Xeon).", "Together these used 16 vCPU-minutes."]}}